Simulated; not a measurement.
{"formula": "Be2C", "space_group": "Fm-3m", "property": "relaxed structure and ground state", "method": {"name": "r²SCAN", "program": "ABINIT 10.8.3", "in_general": "The crystal is relaxed with density functional theory in ABINIT, a plane-wave PAW code, using r²SCAN, a meta-GGA functional, with spin. DFT starts from a learned potential's guess (PET-MAD or PET-OMat) where that lies near the starting structure, and from the starting structure too where the guess goes far. A few collinear magnetic orders are tried wherever a moment survives, and the relaxation keeps the starting symmetry unless such an order lowers it. All this is at 0 K, for perfectly ordered crystals, without zero-point energy, spin–orbit coupling, a Hubbard U or long-range dispersion forces. ABINIT's PAW files are the JTH set, which was made with PBE."}, "structure": {"cell": {"a": 4.324}, "sites": [["Be", "8c", 0.25, 0.25, 0.25], ["C", "4a", 0, 0, 0]], "relaxed_in": "r²SCAN", "starting_structure": "a measured one from the Crystallography Open Database", "before_relaxation": {"space_group": "Fm-3m", "cell": {"a": 4.33}, "sites": [["Be", "8c", 0.25, 0.25, 0.25], ["C", "4a", 0, 0, 0]]}}, "values": {"volume_Å3_per_atom": 6.74, "density_g_per_cm3": 2.47, "formation_energy_eV_per_atom": -0.277, "band_gap_eV": 1.52, "least_direct_gap_eV": 4.64, "magnetic_order": "none"}, "measured": ["Measured at an unlisted temperature: a = 4.330 Å (Wyckoff, Crystal Structures, volume 1, 1963; COD 9009053). The relaxed volume is 0.4% smaller."], "notes_on_the_results": {"notes": ["Relaxed Be₂C: space group Fm-3m, 3 atoms in the primitive cell, 6.74 Å³ per atom, 2.47 g/cm³", "Neighbours: Be has 4 C at 1.87 Å [BeC₄ tetrahedron]. C has 8 Be at 1.87 Å [CBe₈ cube]. The shortest Be–Be distance is 2.16 Å.", "Formation energy: −0.277 eV per atom, from hcp Be (space group P6_3/mmc) and graphite (space group P6_3/mmc).", "Magnetism: no moments survive from a start with parallel spins.", "Band gap (r²SCAN): 1.52 eV, indirect, from Γ to X. The least direct gap is 4.64 eV, at Γ."]}, "run_times": {"this_calculation": ["ABINIT, r²SCAN single point, 2 runs (3 atoms): 19 s (10×10×10 k-mesh) and 26 s (6×6×6 k-mesh, spin-polarised, light settings) on 16 vCPUs (AMD EPYC).", "The learned potential PET-OMat, finite-difference Hessian to precondition DFT's relaxation (3 atoms): 12 s on 4 vCPUs (AMD EPYC).", "ABINIT, r²SCAN relaxation (3 atoms, 6×6×6 k-mesh, 2 steps): 26 s on 16 vCPUs (AMD EPYC).", "ABINIT, r²SCAN single point with band energies (3 atoms, 432 k-points, bands at 142 k-points): 31 s on 16 vCPUs (AMD EPYC).", "Together these used 28 vCPU-minutes."]}}